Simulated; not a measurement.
{"formula": "KZrSe2F", "space_group": "P2_1/m", "property": "band gap", "method": {"name": "HSE06, without phonons or spin–orbit coupling, but for the values that name the coupling", "program": "dft", "known_error": "In our tests on 150 semiconductors to which it gave 1 to 4 eV, HSE06 missed the measured gap by 0.3 eV on average, and was up to about 1 eV too narrow in ionic ones."}, "notes": ["In our tests on 16 gaps under 4 eV, HSE06 with the coupling was 0.2 eV narrower than measured on average, and it can be 1 eV narrower in an ionic crystal.", "Coordinates of k are in the reciprocal axes of the conventional cell."], "values": {"band_gap_eV": 1.94, "gap_type": "direct", "valence_top_at": "Γ", "conduction_bottom_at": "Γ", "least_direct_gap_eV": 1.94, "band_gap_with_spin_orbit_eV": 1.88}, "structure": {"cell": {"a": 7.554, "b": 3.876, "c": 8.904, "beta": 108.17}, "sites": [["K", "2e", 0.1876, 0.25, 0.298], ["Zr", "2e", 0.3241, 0.25, 0.8173], ["Se", "2e", 0.6539, 0.25, 0.3766], ["Se", "2e", 0.6998, 0.25, 0.9696], ["F", "2e", 0.0462, 0.25, 0.7488]], "relaxed_in": "r²SCAN+rVV10", "starting_structure": "a calculated one from the Alexandria database"}, "ground_state": {"method": "r²SCAN+rVV10", "program": "dft", "energy_above_hull_meV_per_atom": 0, "band_gap_eV": 1.5, "magnetic_order": "none"}, "notes_on_the_results": {"notes": ["The conduction bands are as low at the zone-boundary point k = (0.5, 0, 0), to within 0.01 eV.", "The gap with spin–orbit coupling is HSE06's, less the 0.06 eV that the coupling takes from the gap in r²SCAN on this structure."]}, "run_times": {"this_property": ["HSE06 single point with band energies (10 atoms, 70 k-points, bands at 3 k-points): 23 s on 16 vCPUs (AMD EPYC).", "r²SCAN single point, 2 runs (10 atoms): 7 s (36 k-points) and 15 s (160 k-points) on 4 vCPUs (AMD EPYC).", "r²SCAN single point with band energies (10 atoms, 36 k-points, bands at 102 k-points): 9 s on 16 vCPUs (AMD EPYC).", "r²SCAN single point with band energies (10 atoms, 36 k-points, bands at 21 k-points): 12 s on 4 vCPUs (AMD EPYC).", "r²SCAN+SOC single point with band energies (10 atoms, 36 k-points, with a search for the band edges over many further k-points): 12 s on 16 vCPUs (AMD EPYC).", "Together these used 14 vCPU-minutes.", "Of these, the runs added for a study of the band edges with spin–orbit coupling (methods run: r²SCAN, r²SCAN+SOC) used 7.9 vCPU-minutes.", "A calculation may also rest on runs that weren't added for it."]}}